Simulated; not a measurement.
{"material": "amorphous ZrO₂ on SiGe", "family": "amorphous insulators on silicon, germanium and other cubic channels", "design": {"channel": "SiGe", "host": "Zr", "guest": null, "share": 0.4, "nitrogen": 0}, "what": "band alignment of amorphous ZrO₂ and SiGe(001), as the mean of 10 stacks", "method": "A stack is periodic, with two abrupt interfaces on SiGe(001), and has no native oxide, interlayer, hydrogen or fixed charge. The insulator has just enough extra anions to take the electrons of the faces' cut bonds. The channel is an unstrained, ordered cell of eight atoms, and not a random alloy. The insulator was melted and quenched between the faces by the learned potential PET-MAD, with every mass set to 25 u, under restraints that keep the channel whole, its back bonds free of anions, the anions apart and the film unpolarised. Then r²SCAN relaxed it for up to about eight steps at one k-point, with the channel's inner planes held, and lined up the two sides by the potentials at their atoms. The insulator's edges are medians over 6 cells of the glass alone, which PET-MAD quenched and r²SCAN relaxed. They are from PBE0 with 1/ε∞ of exact exchange, in one snapshot of PET-MAD's zero-point and 300 K vibrations. The channel's edges are HSE06's at r²SCAN's lattice, with the valence edge raised as spin–orbit coupling raises r²SCAN's. The code is our DFT code, but for the channel's lattice and spin–orbit shift and the glass's ε∞, which are VASP's. The optical permittivity is from r²SCAN in VASP.", "check_against_measurements": {"summary": "This method failed its check, against internal photoemission from one group on 12 channels and photoemission from seven groups on silicon. Between channels, a change in the insulator's conduction edge over the channel's valence edge was 0.68 eV off (root mean square), where 0.5 was allowed and predicting no change gives 0.70. A change of insulator was 0.69 eV off for electrons, against 0.64, and 0.87 for holes, against 0.92. Without silica, both were about twice as far off as predicting no change. Against internal photoemission, the conduction edges of insulators other than silica lay 0.5 eV too low on silicon, on average, and 0.5 eV too high on germanium. Barriers for holes were 0.7 eV too high on average, and Al₂O₃'s and HfO₂'s on silicon 0.9 to 2.3 eV too high. Nine of the alloy channels weren't compared, SiGe among them. The channel's gap, which the barrier for electrons subtracts, is unchecked, as are the density, the permittivity and the bonds.", "properties": {}}, "caveats": ["The potential feels no long-range field, and it sets where the ions near the interface end up, and so the interface's dipole. Melting eight pairs again in r²SCAN moved their mean barriers by up to 0.7 eV, and the standard errors leave that out.", "A stack has a gap if r²SCAN gives it over 0.3 eV at its one k-point. The others are averaged in, and the mean is unsound if they are the majority.", "By our own rule, a cell is partly crystallised if its cations' strongest Bragg peak is over half a perfect crystal's. Glassy ones have 0.15 to 0.4 of it, and some lie between.", "The hybrid's gaps of these glasses can miss those of real films by about 2 eV either way. Silica's is 9.9 eV against a measured 8.9 (Afanas'ev and Stesmans, 2000)."], "percent_of_stacks_with_a_gap": 100.0, "channel_gap_ev": 0.881, "values": {"electron_barrier_ev": 1.451, "hole_barrier_ev": 3.116, "insulator_gap_ev": 5.448, "density_g_cm3": 5.262, "optical_permittivity": 4.525}, "standard_errors_of_sampling": {"electron_barrier_ev": 0.064, "hole_barrier_ev": 0.06, "insulator_gap_ev": 0.046, "density_g_cm3": 0.034, "optical_permittivity": 0.04}, "standard_deviation_between_stacks_ev": 0.172, "with_the_glass_edges_from": {"r2scan": {"electron_barrier_ev": 1.025, "hole_barrier_ev": 2.354}, "hse06": {"electron_barrier_ev": 1.386, "hole_barrier_ev": 3.066}, "dielectric_dependent_pbe0_at_rest": {"electron_barrier_ev": 1.664, "hole_barrier_ev": 3.295}}, "partly_crystallised_but_counted_with_the_rest": {"stacks": "1 of 10", "cells_of_the_glass": "0 of 6"}, "definitions": "The barrier for holes is the channel's valence edge less the insulator's, and that for electrons is the insulator's conduction edge less the channel's. By our own rule, the glass's valence edge passes over one filled level for every 20 anions, which in oxides usually puts it 0.2 to 0.7 eV under the highest, and with nitrogen can put it further. Its conduction edge passes over up to as many empty levels that are spread over fewer than ten atoms.", "run_times": ["r²SCAN and HSE06 on the channel's crystal in our DFT code (8 atoms): 40 s on 16 vCPUs (AMD EPYC).", "melt, quench and vibrations of the glass with PET-MAD, 6 runs (99 atoms): 888 to 1,535 s each on 4 vCPUs (AMD EPYC, Intel Xeon).", "r²SCAN relaxation of the glass in our DFT code, 6 runs (99 atoms): 70 to 394 s each on 16 vCPUs (AMD EPYC, Intel Xeon).", "levels of the glass in our DFT code, once with HSE06 and twice with dielectric-dependent PBE0, 6 runs (99 atoms): 195 to 486 s each on 16 vCPUs (AMD EPYC, Intel Xeon).", "melt and quench of the insulator on the channel with PET-MAD, 10 runs (218 atoms): 767 to 2,512 s each on 16 vCPUs (AMD EPYC, Intel Xeon).", "r²SCAN relaxation of the stack in our DFT code, 10 runs (218 atoms): 187 to 926 s each on 16 vCPUs (AMD EPYC, Intel Xeon)."]}